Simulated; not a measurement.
{"formula": "Ge(TeO3)2", "space_group": "P2_1/c", "property": "surface energy and band edges", "of": {"face": "(0 0 1)", "termination": "O, with Te at 0.31 Å beneath it as cut"}, "method": {"name": "r²SCAN on a slab, with HSE06 for the band edges that are marked so", "program": "dft", "known_error": "In our tests on ten faces, ionisation energies were on average 0.4 eV off in HSE06 and 0.8 in r²SCAN, and up to 1.1 and 1.7 too low (MgO), and seven faces' affinities 0.3 and 0.4 eV off on average, and up to 0.9 and 1.2; the surface energy is untested."}, "notes": ["The band edges are the crystal's own, and leave out the face's states in the gap.", "The cut isn't flat, but goes round some atoms.", "The cut breaks 5.3 Ge–O (1.88 Å) bonds per nm², for the two new faces together.", "The slab is bare and stoichiometric. A learned potential (PET-OMat) chose its cut and starting positions, from which r²SCAN relaxed it, with its middle held. A reconstruction may have been missed.", "The values leave out spin–orbit coupling.", "The remaining notes are on the crystal's structure and ground state.", "The gap in r²SCAN is typically 20 to 30% too narrow, by our tests."], "values": {"surface_energy_J_per_m2": 0.79, "ionisation_energy_eV": 7.54, "electron_affinity_eV": 3.06, "ionisation_energy_hse06_eV": 8.17, "electron_affinity_hse06_eV": 2.79, "gap_at_face_eV": 3.74, "filled_surface_states_above_valence_top_eV": 0.74, "tensile_surface_stress_averaged_over_directions_N_per_m": 0.3, "outer_atoms_move_out_from_slab_middle_A": {"O": -0.27}}, "structure": {"cell": {"a": 5.248, "b": 7.131, "c": 8.951, "beta": 124.49}, "sites": [["Ge", "2a", 0, 0, 0], ["Te", "4e", 0.3001, 0.1566, 0.7804], ["O", "4e", 0.1867, 0.0877, 0.2384], ["O", "4e", 0.274, 0.7076, 0.588], ["O", "4e", 0.2884, 0.1475, 0.9888]], "relaxed_in": "r²SCAN", "starting_structure": "a measured one from the Crystallography Open Database", "slab": {"atoms": 54, "thickness_A": 22.1, "surface_cell": {"a": 5.25, "b": 7.13, "gamma": 90.0}}}, "ground_state": {"method": "r²SCAN", "program": "dft", "energy_above_hull_meV_per_atom": 0, "magnetic_order": "none"}, "notes_on_the_results": {"notes": ["Another cut of this face gives 0.86 J/m²."]}, "run_times": {"this_property": ["The learned potential PET-OMat, first guess at the structure, which DFT may not use (18 atoms): 13 s on 4 vCPUs (AMD EPYC).", "The learned potential PET-OMat, screening and relaxations of candidate slabs, 3 runs (at most 128 atoms): from 2.3 min (1 face) to 12 min (13 faces) on 16 vCPUs (AMD EPYC), summing to 17 min.", "r²SCAN relaxation in a fixed cell, 8 runs (cell with vacuum): from 80 s (36 atoms, 12 k-points, 7 steps) to 36 min (108 atoms, 8 k-points, 10 steps) on 16 vCPUs, summing to 70 min.", "r²SCAN single point, 11 runs: from 10 s (36 atoms, 32 k-points) to 98 s (108 atoms, 8 k-points, cell with vacuum) on 16 vCPUs, summing to 8.7 min.", "r²SCAN single point, 5 runs: from 12 s (18 atoms, 40 k-points) to 33 s (36 atoms, 6 k-points, cell with vacuum) on 4 vCPUs, summing to 97 s.", "r²SCAN single point with band energies, 4 runs (cell with vacuum): from 3.1 min (72 atoms, 8 k-points, bands at 22 k-points) to 16 min (108 atoms, 8 k-points, bands at 22 k-points) on 16 vCPUs, summing to 27 min.", "r²SCAN single point with band energies, 2 runs (18 atoms, bands at 1 k-point): 7 s (24 k-points) and 8 s (36 k-points) on 4 vCPUs (AMD EPYC).", "HSE06 single point with band energies (18 atoms, 24 k-points, bands at 4 k-points): 51 s on 16 vCPUs (AMD EPYC).", "HSE06 single point, 4 runs (cell with vacuum): from 3.6 min (36 atoms, 6 k-points) to 60 min (54 atoms, 6 k-points) on 16 vCPUs (AMD EPYC), summing to 1.8 h.", "Together these used 61 vCPU-hours.", "These runs were for 4 cuts of its faces together."]}}